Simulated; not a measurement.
{"formula": "Sr2AlRuO6", "space_group": "R-3m", "property": "Mössbauer parameters", "of": {"nucleus": "99Ru"}, "method": {"name": "r²SCAN", "program": "dft", "known_error": "In our tests its isomer shifts missed 11 measured ones by 0.06 mm/s on average, of a range of 1.9."}, "notes": ["The parameters are for atoms at rest. Velocities are for the γ ray of 89.4 keV. The coupling is eQVzz, for the excited level's tabulated quadrupole moment Q of +231 mb (Stone, IAEA, INDC(NDS)-0833, 2021).", "The hyperfine field rests on the calculated magnetic order, leaves out its orbital and dipolar parts, which can be as large, and isn't given as a value. In our tests on two oxides, with parallel spins, it was 0.9 and 2.9 times the measured one.", "The isomer shift is against Ru metal, from the density at the nucleus by a straight line that is fitted to the measured shifts of 11 sites. Four of those are complex ions, which we calculated in salts of our own choice. We haven't compared this nucleus's calculated couplings with measured ones.", "The gradients are those of the magnetic state, whose order, uneven filling of the orbitals or slight distortion can give a site a gradient or an asymmetry that the structure's symmetry forbids.", "The gradient at Ru depends on how its open d shell is filled, which spin–orbit coupling, left out here, can change. In our tests on four salts of Fe with nearly degenerate d orbitals, the splittings were mostly 1.6 to 3 times too large.", "The remaining notes are on the crystal's structure and ground state.", "r²SCAN can choose the wrong magnetic order, or give one to a crystal that really has none."], "caution": "The crystal's structure or ground state is in some doubt; see the notes after the results.", "structure": {"cell": {"a": 5.51, "c": 27.475}, "sites": [["Sr", "6c", 0, 0, 0.1303], ["Sr", "6c", 0, 0, 0.2835], ["Al", "3a", 0, 0, 0], ["Al", "3b", 0, 0, 0.5], ["Ru", "6c", 0, 0, 0.4085], ["O", "18h", 0.1552, 0.8448, 0.4568], ["O", "18h", 0.1627, 0.8373, 0.039]], "relaxed_in": "r²SCAN", "starting_structure": "a calculated one from the Alexandria database"}, "values": {"sites": {"Ru": {"isomer_shift_mm_per_s": 0.06, "quadrupole_coupling_mm_per_s": 0.01, "Vzz_1e21_V_per_m2": 0.121, "asymmetry": 0, "Vzz_axis": "along c", "contact_hyperfine_field_T": null}}}, "ground_state": {"method": "r²SCAN", "program": "dft", "energy_above_hull_meV_per_atom": 55, "magnetic_order": "antiferromagnetic"}, "notes_on_the_results": {"notes": ["At Ru the calculation gives a contact hyperfine field of size 46.7 T.", "By Löwdin's projections, Ru's d orbitals hold 6.04 electrons, and dxy + dx²−y² − (dxz + dyz)/2 − dz² is 0.00, with z along the axis of Vzz. These counts move charge from anions to cations, so they compare only between sites with like neighbours, and to about 0.03 electron. A positive imbalance makes Vzz more positive, but uneven p orbitals, which aren't counted, often outweigh it.", "The remaining notes are on the crystal's structure and ground state.", "The crystal lies 55 meV per atom above another structure of this formula, one from Alexandria in space group Fm-3m.", "Without a U, the gap in r²SCAN of a compound with moments on an open d shell can be several times too narrow.", "The ground state leaves out spin–orbit coupling, which is strong on Ru, and can change or remove the moments, and with them the order and any gap."]}, "run_times": {"this_property": ["r²SCAN single point with electric field gradients (20 atoms, 196 k-points, spin-polarised): 23 s on 16 vCPUs (AMD EPYC).", "r²SCAN single point (20 atoms, 196 k-points, spin-polarised): 26 s on 16 vCPUs (AMD EPYC).", "Together these used 13 vCPU-minutes."]}}